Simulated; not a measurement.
{"formula": "Bi2NiPtO6", "space_group": "R3", "property": "refractive index and optical absorption", "method": {"name": "r²SCAN+U by independent particles, moved to HSE06's gap, without excitons, local fields, phonons or spin–orbit coupling", "program": "dft", "known_error": "We have no test on magnets, and in our tests on 54 other crystals with direct gaps over 1.2 eV, it missed the refractive index measured below the gap by 3% on average."}, "notes": ["In a magnet one shift for all transitions is crude, and those within an ion's own shell, which colour many such crystals, are missing. If p, d or f levels of Bi and Pt form a band edge, spin–orbit coupling mixes them, which can brighten a weak or forbidden transition, though not one that parity forbids, and can shrink the spread between polarisations.", "Spin–orbit coupling, which is left out, narrows the band gap by an estimated 0.08 eV, and may move the onsets by as much.", "The onsets share the error of HSE06's gap. In our tests on 44 magnetic insulators of 3d metals, HSE06 missed the measured gap, mostly an edge of absorption, by 0.7 eV on average, and was usually too wide.", "The remaining notes are on the crystal's structure and ground state.", "In our tests on oxides of divalent Mn or Ni, the gap in r²SCAN with a U was mostly too narrow, by up to 1.8 eV.", "r²SCAN+U can choose the wrong magnetic order, or give one to a crystal that really has none."], "caution": "Some of these results are doubtful; see the notes after them.", "values": {"refractive_index_at_long_wavelengths": 2.59, "electronic_permittivity": 6.73, "refractive_index_at_589_nm": 2.76, "refractive_index_at_589_nm_by_polarisation": {"across c": 2.79, "along c": 2.69}, "birefringence_at_long_wavelengths": 0.069, "birefringence_at_589_nm": 0.098, "abbe_number": null, "onset_of_direct_absorption_at_1_per_μm_eV": 2.7, "onset_above_band_gap_eV": 0.19, "onset_of_direct_absorption_at_10_per_μm_eV": 3.2, "direct_absorption_at_589_nm_per_μm": 0, "efficiency_of_an_ideal_solar_cell_0.5_μm_thick_by_direct_absorption_percent": 9.0}, "structure": {"cell": {"a": 5.645, "c": 13.647}, "sites": [["Bi", "3a", 0, 0, 0], ["Bi", "3a", 0, 0, 0.4953], ["Ni", "3a", 0, 0, 0.2259], ["Pt", "3a", 0, 0, 0.7185], ["O", "9b", 0.097, 0.3536, 0.791], ["O", "9b", 0.0997, 0.7386, 0.2922]], "relaxed_in": "r²SCAN+U (U = 2.4 eV on Ni)", "starting_structure": "a calculated one from the Alexandria database"}, "ground_state": {"method": "r²SCAN+U", "program": "dft", "energy_above_hull_meV_per_atom": 49, "magnetic_order": "antiferromagnetic"}, "notes_on_the_results": {"notes": ["Every transition is moved up by 0.94 eV, which makes the least direct gap 2.51 eV, as in HSE06. That is also its band gap.", "The transition across r²SCAN+U's least direct gap is weak: its Kane energy 2|p|²/m is 0.03 eV, as a mean over polarisations. The first transition at that point whose mean Kane energy is 1 eV or more lies 2.19 eV higher.", "Some polarisation reaches 1 per μm at 2.68 eV, and at 2.76 eV all of them do, a spread of 0.08 eV. By axis, it is first reached at 2.68 eV across c and 2.76 eV along c.", "Up to 10 eV, the mean ε₂, smoothed by 0.1 eV, has peaks of 8.8 at 5.2 eV and 9.8 at 6.1 eV.", "The mean index rises by 0.1789 from 656 to 486 nm, for an Abbe number of 9.8, which doesn't count, since the crystal absorbs at or near those wavelengths.", "Sunlight (AM1.5G) offers 6.1 mA/cm² above the band gap of 2.51 eV, of which a film 500 nm thick on a mirror, with no reflection at its front, absorbs 4.4. With only the radiative loss of a perfect absorber with that gap, a film's efficiency would be 9.0%.", "The order of its spins splits polarisations that the given structure makes alike, so the spread of the onsets is unsure, and the birefringence may owe something to that order."]}, "run_times": {"this_property": ["HSE06 single point (20 atoms, 32 k-points, spin-polarised): 53 s on 16 vCPUs (AMD EPYC).", "r²SCAN+U single point with independent-particle optics (20 atoms, 200 k-points, 179 bands, k·p interpolation between the k-points, spin-polarised): 3.6 min on 16 vCPUs (AMD EPYC).", "r²SCAN+U single point with independent-particle optics (20 atoms, 200 k-points, 1 k-point for the optics, 48 empty bands, spin-polarised): 3.1 min on 16 vCPUs (AMD EPYC).", "Together these used 2.0 vCPU-hours."]}}